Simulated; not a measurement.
{"formula": "Bi2Te2O5(TeO3)2", "space_group": "P2_1/c", "property": "surface energy and band edges", "of": {"face": "(0 1 0)", "termination": "half a plane of O, with O at 0.76 Å, BiTe (out of Bi2TeO) at 1.14 Å, half a plane of Te2O6 at 1.46 Å, O at 2.39 Å, half a plane of Te2O6 at 2.90 Å, BiO (out of Bi2TeO) at 3.33 Å, Te at 3.51 Å, 2 O at 4.02 Å, half a plane of O at 4.34 Å and O at 4.76 Å beneath it as cut"}, "method": {"name": "r²SCAN on a slab", "program": "dft"}, "notes": ["The cut isn't flat, but goes round some atoms.", "The cut breaks 6.0 Bi–O (2.25 to 2.51 Å) and 1.5 Te–O (2.26 Å) bonds per nm², besides 1.5 Bi–O (2.90 Å) contacts, for the two new faces together.", "The slab is bare and stoichiometric. A learned potential (PET-OMat) chose its cut and starting positions, from which r²SCAN relaxed it.", "The values leave out spin–orbit coupling.", "The remaining notes are on the crystal's structure and ground state.", "Without spin–orbit coupling, the gap in r²SCAN of a compound of Pb, Bi or Po can be far wider than the real one, as it is in PbTe and Bi₂Te₃.", "With spin–orbit coupling a gap in r²SCAN is usually too narrow, so it needn't be nearer the real one than the gap without."], "caution": "Some of these results are doubtful; see the notes after them.", "values": {"surface_energy_J_per_m2": null, "ionisation_energy_eV": null, "electron_affinity_eV": null}, "structure": {"cell": {"a": 7.019, "b": 8.015, "c": 19.64, "beta": 105.76}, "sites": [["Bi", "4e", 0.143, 0.1183, 0.0778], ["Bi", "4e", 0.347, 0.6106, 0.915], ["Te", "4e", 0.0351, 0.1643, 0.2542], ["Te", "4e", 0.1827, 0.6431, 0.0722], ["Te", "4e", 0.3395, 0.1197, 0.926], ["Te", "4e", 0.4874, 0.0846, 0.7424], ["O", "4e", 0.0571, 0.6762, 0.9702], ["O", "4e", 0.0637, 0.6466, 0.3444], ["O", "4e", 0.0991, 0.0717, 0.958], ["O", "4e", 0.2062, 0.5226, 0.7666], ["O", "4e", 0.2077, 0.154, 0.7493], ["O", "4e", 0.2439, 0.169, 0.3925], ["O", "4e", 0.321, 0.6544, 0.5836], ["O", "4e", 0.3673, 0.519, 0.0373], ["O", "4e", 0.3856, 0.6033, 0.1885], ["O", "4e", 0.4616, 0.1724, 0.0218], ["O", "4e", 0.4765, 0.224, 0.6649]], "relaxed_in": "r²SCAN", "starting_structure": "a measured one from the Crystallography Open Database", "slab": {"atoms": 136, "thickness_A": 16.0, "surface_cell": {"a": 7.02, "b": 18.98, "gamma": 95.1}}}, "ground_state": {"method": "r²SCAN", "program": "dft", "energy_above_hull_meV_per_atom": 0, "magnetic_order": "none"}, "notes_on_the_results": {"notes": ["More than 3.5 Å below the face, neighbouring atoms move 1.5 Å against each other as the slab relaxes, so it may no longer be a piece of this crystal. So its figures are unreliable, and none is given as a value.", "The remaining notes are on the crystal's structure and ground state.", "The ground state's band edges weren't searched for again with spin–orbit coupling, so its gap with that may be too wide."], "on_the_method": {"known_error": "None applies, since it gives no value."}}, "run_times": {"this_property": ["The learned potential PET-OMat, first guess at the structure, which DFT may not use (68 atoms): 16 s on 4 vCPUs (AMD EPYC).", "The learned potential PET-OMat, screening and relaxations of candidate slabs, 6 runs: from 8 s (at most 128 atoms) to 13 min (at most 200 atoms, 9 faces) on 16 vCPUs, summing to 28 min.", "r²SCAN relaxation in a fixed cell, 9 runs (cell with vacuum): from 1.9 min (136 atoms, 3 k-points, 9 steps) to 5.2 min (136 atoms, 6 k-points, 9 steps) on 16 vCPUs (AMD EPYC), summing to 34 min.", "r²SCAN single point, 14 runs: from 16 s (68 atoms, 12 k-points) to 3.4 min (204 atoms, 6 k-points, cell with vacuum) on 16 vCPUs (AMD EPYC), summing to 16 min.", "r²SCAN single point with band energies, 6 runs: from 16 s (68 atoms, 9 k-points, bands at 1 k-point) to 6.7 min (204 atoms, 6 k-points, bands at 11 k-points, cell with vacuum) on 16 vCPUs (AMD EPYC), summing to 22 min.", "HSE06 single point with band energies (68 atoms, 4 k-points, bands at 3 k-points): 75 s on 32 vCPUs (AMD EPYC).", "HSE06 single point (68 atoms, 4 k-points, cell with vacuum): 1.8 min on 16 vCPUs (AMD EPYC).", "HSE06 single point (136 atoms, 2 k-points, cell with vacuum): 90 min on 32 vCPUs (AMD EPYC).", "Together these used 76 vCPU-hours.", "These runs were for 5 cuts of its faces together."]}}